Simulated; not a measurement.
{"material": "amorphous Ba₀.₉Mg₀.₁O₁ on GaN", "family": "amorphous insulators on GaN and silicon carbide", "design": {"channel": "GaN", "host": "Ba", "guest": "Mg", "share": 0.1, "nitrogen": 0}, "what": "one periodic stack of amorphous Ba₀.₉Mg₀.₁O₁ and GaN(0001), with two interfaces", "formula": "Ba44Ga120Mg5H18N120O58", "method": "Quenched from the melt with the learned potential PET-MAD, and partly relaxed in r²SCAN with the channel's inner planes held. The barriers use this stack's line-up, HSE06 edges for the channel, and dielectric-dependent PBE0 edges for the vibrating glass. The channel is two mirrored halves, whose backs are capped with hydrogen and face each other across a gap.", "check_against_measurements": {"summary": "Barriers for holes were compared with 18 photoemission values from three groups, mostly of simple oxides on GaN. A change of insulator within one group's values was 0.63 eV off, against 1.03 eV for predicting no change, but among the metal oxides alone it was hardly better than predicting no change. Barriers for electrons failed the same check (1.6 eV off, no better than no change), and oxynitrides, the interface's own dipole and the other properties are unchecked.", "properties": {"barrier for holes": {"bar": "missed, with an error in a change of 0.63 eV, where 0.5 was allowed and predicting no change gives 1.03", "least_change_taken_as_resolved": "0.65 eV"}}, "failed": {"barrier for electrons": "an error in a change of 1.63 eV, against a bar of 0.50 and 1.60 for predicting no change"}}, "caveats": ["The hybrid's gaps of these glasses can miss those of real films by about 2 eV either way. Silica's is 9.9 eV against a measured 8.9 (Afanas'ev and Stesmans, 2000), and MgO's barriers on GaN are 2.3 eV for holes and 0.1 for electrons, against a measured 1.2 and 2.8 (Supardan and colleagues, 2019)."], "caution": "Some of these results are doubtful; see the notes after them.", "quench_ps": 13.8, "barriers_ev": {"electrons": 1.093, "holes": -0.441}, "r2scan_gap_at_one_k_point_ev": 0.92, "largest_force_left_ev_angstrom": 0.22, "structure_from_learned_potential": {"lattice_angstrom": [[9.567, 5.524, 0.0], [-9.567, 5.524, 0.0], [0.0, 0.0, 56.564]], "sites_fractional": [["Ga", 0.9924, 0.4953, 0.498], ["Ga", 0.1662, 0.8328, 0.4871], ["Ga", 0.0191, 0.0063, 0.4947], ["Ga", 0.1646, 0.339, 0.4853], ["Ga", 0.3346, 0.6696, 0.4983], ["Ga", 0.3107, 0.1537, 0.4932], ["Ga", 0.4861, 0.4827, 0.4987], ["Ga", 0.6657, 0.8257, 0.4995], ["Ga", 0.497, 0.9994, 0.4986], ["Ga", 0.6631, 0.3308, 0.4983], ["Ga", 0.8372, 0.6703, 0.4988], ["Ga", 0.8402, 0.1607, 0.4988], ["N", 0.1636, 0.6626, 0.485], ["N", 0.3338, 0.9998, 0.4831], ["N", 0.163, 0.1732, 0.4804], ["N", 0.3349, 0.5052, 0.4843], ["N", 0.502, 0.8345, 0.4864], ["N", 0.4897, 0.3197, 0.4854], ["N", 0.6598, 0.6549, 0.4872], ["N", 0.8386, 0.9925, 0.4865], ["N", 0.6702, 0.1639, 0.4871], ["N", 0.8294, 0.4997, 0.486], ["N", 0.999, 0.8329, 0.4832], ["N", 0.994, 0.3332, 0.484], ["Ga", 0.1664, 0.6626, 0.4497], ["Ga", 0.3369, 0.0021, 0.4486], ["Ga", 0.1662, 0.1651, 0.447], ["Ga", 0.3387, 0.505, 0.4493], ["Ga", 0.5014, 0.8344, 0.4514], ["Ga", 0.5003, 0.333, 0.4507], ["Ga", 0.6661, 0.6655, 0.4518], ["Ga", 0.8328, 0.9986, 0.4512], ["Ga", 0.6672, 0.1665, 0.4517], ["Ga", 0.8321, 0.5003, 0.4512], ["Ga", 0.9964, 0.8323, 0.4488], ["Ga", 0.9943, 0.3327, 0.4491], ["N", 0.0, 0.5, 0.4388], ["N", 0.1667, 0.8333, 0.4388], ["N", 0.0, 0.0, 0.4388], ["N", 0.1667, 0.3333, 0.4388], ["N", 0.3333, 0.6667, 0.4388], ["N", 0.3333, 0.1667, 0.4388], ["N", 0.5, 0.5, 0.4388], ["N", 0.6667, 0.8333, 0.4388], ["N", 0.5, 0.0, 0.4388], ["N", 0.6667, 0.3333, 0.4388], ["N", 0.8333, 0.6667, 0.4388], ["N", 0.8333, 0.1667, 0.4388], ["Ga", 0.0, 0.5, 0.4042], ["Ga", 0.1667, 0.8333, 0.4042], ["Ga", 0.0, 0.0, 0.4042], ["Ga", 0.1667, 0.3333, 0.4042], ["Ga", 0.3333, 0.6667, 0.4042], ["Ga", 0.3333, 0.1667, 0.4042], ["Ga", 0.5, 0.5, 0.4042], ["Ga", 0.6667, 0.8333, 0.4042], ["Ga", 0.5, 0.0, 0.4042], ["Ga", 0.6667, 0.3333, 0.4042], ["Ga", 0.8333, 0.6667, 0.4042], ["Ga", 0.8333, 0.1667, 0.4042], ["N", 0.1667, 0.6667, 0.3929], ["N", 0.3333, 1.0, 0.3929], ["N", 0.1667, 0.1667, 0.3929], ["N", 0.3333, 0.5, 0.3929], ["N", 0.5, 0.8333, 0.3929], ["N", 0.5, 0.3333, 0.3929], ["N", 0.6667, 0.6667, 0.3929], ["N", 0.8333, 1.0, 0.3929], ["N", 0.6667, 0.1667, 0.3929], ["N", 0.8333, 0.5, 0.3929], ["N", 0.0, 0.8333, 0.3929], ["N", 1.0, 0.3333, 0.3929], ["Ga", 0.1667, 0.6667, 0.3583], ["Ga", 0.3333, 1.0, 0.3583], ["Ga", 0.1667, 0.1667, 0.3583], ["Ga", 0.3333, 0.5, 0.3583], ["Ga", 0.5, 0.8333, 0.3583], ["Ga", 0.5, 0.3333, 0.3583], ["Ga", 0.6667, 0.6667, 0.3583], ["Ga", 0.8333, 1.0, 0.3583], ["Ga", 0.6667, 0.1667, 0.3583], ["Ga", 0.8333, 0.5, 0.3583], ["Ga", 0.0, 0.8333, 0.3583], ["Ga", 1.0, 0.3333, 0.3583], ["N", 0.0, 0.5, 0.347], ["N", 0.1667, 0.8333, 0.347], ["N", 0.0, 0.0, 0.347], ["N", 0.1667, 0.3333, 0.347], ["N", 0.3333, 0.6667, 0.347], ["N", 0.3333, 0.1667, 0.347], ["N", 0.5, 0.5, 0.347], ["N", 0.6667, 0.8333, 0.347], ["N", 0.5, 0.0, 0.347], ["N", 0.6667, 0.3333, 0.347], ["N", 0.8333, 0.6667, 0.347], ["N", 0.8333, 0.1667, 0.347], ["Ga", 0.0, 0.5, 0.3124], ["Ga", 0.1667, 0.8333, 0.3124], ["Ga", 0.0, 0.0, 0.3124], ["Ga", 0.1667, 0.3333, 0.3124], ["Ga", 0.3333, 0.6667, 0.3124], ["Ga", 0.3333, 0.1667, 0.3124], ["Ga", 0.5, 0.5, 0.3124], ["Ga", 0.6667, 0.8333, 0.3124], ["Ga", 0.5, 0.0, 0.3124], ["Ga", 0.6667, 0.3333, 0.3124], ["Ga", 0.8333, 0.6667, 0.3124], ["Ga", 0.8333, 0.1667, 0.3124], ["N", 0.1667, 0.6667, 0.3011], ["N", 0.3333, 1.0, 0.3011], ["N", 0.1667, 0.1667, 0.3011], ["N", 0.3333, 0.5, 0.3011], ["N", 0.5, 0.8333, 0.3011], ["N", 0.5, 0.3333, 0.3011], ["N", 0.6667, 0.6667, 0.3011], ["N", 0.8333, 1.0, 0.3011], ["N", 0.6667, 0.1667, 0.3011], ["N", 0.8333, 0.5, 0.3011], ["N", 0.0, 0.8333, 0.3011], ["N", 1.0, 0.3333, 0.3011], ["H", 0.3333, 1.0, 0.283], ["H", 0.1667, 0.1667, 0.283], ["H", 0.3333, 0.5, 0.283], ["H", 0.5, 0.8333, 0.283], ["H", 0.6667, 0.6667, 0.283], ["H", 0.6667, 0.1667, 0.283], ["H", 0.8333, 0.5, 0.283], ["H", 0.0, 0.8333, 0.283], ["H", 1.0, 0.3333, 0.283], ["Ga", 0.008, 0.5029, 0.9983], ["Ga", 0.1669, 0.8515, 0.9962], ["Ga", 0.9945, 0.9957, 0.0084], ["Ga", 0.1828, 0.3339, 0.0012], ["Ga", 0.3345, 0.6759, 0.0065], ["Ga", 0.3353, 0.182, 0.0002], ["Ga", 0.4858, 0.4827, 0.0008], ["Ga", 0.6659, 0.8279, 0.9984], ["Ga", 0.5076, 0.0078, 0.9976], ["Ga", 0.6726, 0.3343, 0.9982], ["Ga", 0.8295, 0.6588, 0.9982], ["Ga", 0.8434, 0.1696, 1.0], ["N", 0.1684, 0.6803, 0.0098], ["N", 0.3392, 0.0107, 0.0093], ["N", 0.1624, 0.1606, 0.0131], ["N", 0.3352, 0.5095, 0.0126], ["N", 0.505, 0.8395, 0.011], ["N", 0.5078, 0.3325, 0.0124], ["N", 0.6589, 0.6565, 0.0096], ["N", 0.8276, 0.9952, 0.0126], ["N", 0.6743, 0.1689, 0.0106], ["N", 0.8399, 0.4999, 0.0109], ["N", 0.9953, 0.8282, 0.0114], ["N", 0.0138, 0.3376, 0.0107], ["Ga", 0.164, 0.668, 0.0457], ["Ga", 0.3346, 0.0012, 0.0446], ["Ga", 0.1681, 0.1674, 0.0476], ["Ga", 0.3341, 0.5004, 0.0473], ["Ga", 0.5031, 0.8368, 0.0462], ["Ga", 0.5022, 0.3331, 0.0463], ["Ga", 0.6663, 0.6655, 0.045], ["Ga", 0.8303, 0.9998, 0.047], ["Ga", 0.6673, 0.1676, 0.0451], ["Ga", 0.8334, 0.4992, 0.0452], ["Ga", 0.9995, 0.8294, 0.0464], ["Ga", 0.0014, 0.3342, 0.0455], ["N", 0.0, 0.5, 0.0572], ["N", 0.1667, 0.8333, 0.0572], ["N", 0.0, 0.0, 0.0572], ["N", 0.1667, 0.3333, 0.0572], ["N", 0.3333, 0.6667, 0.0572], ["N", 0.3333, 0.1667, 0.0572], ["N", 0.5, 0.5, 0.0572], ["N", 0.6667, 0.8333, 0.0572], ["N", 0.5, 0.0, 0.0572], ["N", 0.6667, 0.3333, 0.0572], ["N", 0.8333, 0.6667, 0.0572], ["N", 0.8333, 0.1667, 0.0572], ["Ga", 0.0, 0.5, 0.0918], ["Ga", 0.1667, 0.8333, 0.0918], ["Ga", 0.0, 0.0, 0.0918], ["Ga", 0.1667, 0.3333, 0.0918], ["Ga", 0.3333, 0.6667, 0.0918], ["Ga", 0.3333, 0.1667, 0.0918], ["Ga", 0.5, 0.5, 0.0918], ["Ga", 0.6667, 0.8333, 0.0918], ["Ga", 0.5, 0.0, 0.0918], ["Ga", 0.6667, 0.3333, 0.0918], ["Ga", 0.8333, 0.6667, 0.0918], ["Ga", 0.8333, 0.1667, 0.0918], ["N", 0.1667, 0.6667, 0.1031], ["N", 0.3333, 1.0, 0.1031], ["N", 0.1667, 0.1667, 0.1031], ["N", 0.3333, 0.5, 0.1031], ["N", 0.5, 0.8333, 0.1031], ["N", 0.5, 0.3333, 0.1031], ["N", 0.6667, 0.6667, 0.1031], ["N", 0.8333, 1.0, 0.1031], ["N", 0.6667, 0.1667, 0.1031], ["N", 0.8333, 0.5, 0.1031], ["N", 0.0, 0.8333, 0.1031], ["N", 1.0, 0.3333, 0.1031], ["Ga", 0.1667, 0.6667, 0.1377], ["Ga", 0.3333, 1.0, 0.1377], ["Ga", 0.1667, 0.1667, 0.1377], ["Ga", 0.3333, 0.5, 0.1377], ["Ga", 0.5, 0.8333, 0.1377], ["Ga", 0.5, 0.3333, 0.1377], ["Ga", 0.6667, 0.6667, 0.1377], ["Ga", 0.8333, 1.0, 0.1377], ["Ga", 0.6667, 0.1667, 0.1377], ["Ga", 0.8333, 0.5, 0.1377], ["Ga", 0.0, 0.8333, 0.1377], ["Ga", 1.0, 0.3333, 0.1377], ["N", 0.0, 0.5, 0.1491], ["N", 0.1667, 0.8333, 0.1491], ["N", 0.0, 0.0, 0.1491], ["N", 0.1667, 0.3333, 0.1491], ["N", 0.3333, 0.6667, 0.1491], ["N", 0.3333, 0.1667, 0.1491], ["N", 0.5, 0.5, 0.1491], ["N", 0.6667, 0.8333, 0.1491], ["N", 0.5, 0.0, 0.1491], ["N", 0.6667, 0.3333, 0.1491], ["N", 0.8333, 0.6667, 0.1491], ["N", 0.8333, 0.1667, 0.1491], ["Ga", 0.0, 0.5, 0.1837], ["Ga", 0.1667, 0.8333, 0.1837], ["Ga", 0.0, 0.0, 0.1837], ["Ga", 0.1667, 0.3333, 0.1837], ["Ga", 0.3333, 0.6667, 0.1837], ["Ga", 0.3333, 0.1667, 0.1837], ["Ga", 0.5, 0.5, 0.1837], ["Ga", 0.6667, 0.8333, 0.1837], ["Ga", 0.5, 0.0, 0.1837], ["Ga", 0.6667, 0.3333, 0.1837], ["Ga", 0.8333, 0.6667, 0.1837], ["Ga", 0.8333, 0.1667, 0.1837], ["N", 0.1667, 0.6667, 0.195], ["N", 0.3333, 1.0, 0.195], ["N", 0.1667, 0.1667, 0.195], ["N", 0.3333, 0.5, 0.195], ["N", 0.5, 0.8333, 0.195], ["N", 0.5, 0.3333, 0.195], ["N", 0.6667, 0.6667, 0.195], ["N", 0.8333, 1.0, 0.195], ["N", 0.6667, 0.1667, 0.195], ["N", 0.8333, 0.5, 0.195], ["N", 0.0, 0.8333, 0.195], ["N", 1.0, 0.3333, 0.195], ["H", 0.3333, 1.0, 0.213], ["H", 0.1667, 0.1667, 0.213], ["H", 0.3333, 0.5, 0.213], ["H", 0.5, 0.8333, 0.213], ["H", 0.6667, 0.6667, 0.213], ["H", 0.6667, 0.1667, 0.213], ["H", 0.8333, 0.5, 0.213], ["H", 0.0, 0.8333, 0.213], ["H", 1.0, 0.3333, 0.213], ["Ba", 0.5712, 0.4711, 0.618], ["Ba", 0.0954, 0.1458, 0.6116], ["Ba", 0.6839, 0.4899, 0.7607], ["O", 0.5218, 0.9943, 0.9655], ["Ba", 0.4197, 0.8893, 0.7025], ["O", 0.0959, 0.3183, 0.5819], ["O", 0.8016, 0.3371, 0.7751], ["O", 0.3327, 0.3601, 0.7008], ["O", 0.9042, 0.1162, 0.6396], ["Ba", 0.1187, 0.3508, 0.6683], ["O", 0.5826, 0.8072, 0.7124], ["Mg", 0.8494, 0.5018, 0.9545], ["O", 0.1642, 0.9643, 0.736], ["O", 0.9552, 0.6274, 0.7517], ["Ba", 0.5115, 0.1179, 0.7894], ["Ba", 0.5714, 0.291, 0.9232], ["Mg", 0.4809, 0.3349, 0.7161], ["Ba", 0.6561, 0.5804, 0.5535], ["O", 0.5295, 0.6495, 0.5887], ["O", 0.9254, 0.8936, 0.593], ["O", 0.7804, 0.4785, 0.5885], ["Ba", 0.8257, 0.2903, 0.6193], ["O", 0.0746, 0.4069, 0.745], ["Ba", 0.3363, 0.5266, 0.734], ["Ba", 0.1047, 0.1505, 0.729], ["O", 0.8705, 0.1528, 0.969], ["O", 0.8188, 0.8964, 0.8449], ["O", 0.4589, 0.1561, 0.704], ["O", 0.1073, 0.5929, 0.7953], ["Ba", 0.7005, 0.8622, 0.6139], ["O", 0.8703, 0.3033, 0.6928], ["Ba", 0.0254, 0.5502, 0.7127], ["Ba", 0.5106, 0.6303, 0.6784], ["Mg", 0.0005, 0.4898, 0.768], ["O", 0.2009, 0.958, 0.64], ["Ba", 0.0412, 0.8907, 0.8413], ["Ba", 0.7625, 0.0502, 0.6776], ["O", 0.8409, 0.4286, 0.9225], ["O", 0.4067, 0.5123, 0.8298], ["O", 0.8657, 0.0191, 0.7513], ["O", 0.0164, 0.5003, 0.9664], ["Ba", 0.3306, 0.8861, 0.9374], ["Ba", 0.4981, 0.8403, 0.5593], ["O", 0.2571, 0.6206, 0.6928], ["Ba", 0.3499, 0.1841, 0.665], ["O", 0.6699, 0.3499, 0.9666], ["Ba", 0.913, 0.9632, 0.5498], ["Ba", 0.4123, 0.184, 0.5459], ["Ba", 0.9897, 0.705, 0.6033], ["O", 0.6505, 0.0557, 0.5918], ["O", 0.6476, 0.3371, 0.5304], ["Ba", 0.1376, 0.738, 0.5435], ["Ba", 0.866, 0.4432, 0.8181], ["O", 0.1685, 0.0597, 0.5199], ["Ba", 0.9541, 0.8738, 0.6572], ["Ba", 0.6402, 0.5967, 0.8472], ["O", 0.1652, 0.9092, 0.9659], ["Ba", 0.3658, 0.6749, 0.8074], ["O", 0.0613, 0.4969, 0.6357], ["Ba", 0.4551, 0.0053, 0.6225], ["Ba", 0.3718, 0.3453, 0.799], ["O", 0.0009, 0.4869, 0.5299], ["Ba", 0.5098, 0.2006, 0.8524], ["Ba", 0.8025, 0.0633, 0.8198], ["O", 0.7555, 0.2191, 0.8538], ["O", 0.9085, 0.6422, 0.846], ["Ba", 0.8123, 0.2046, 0.739], ["O", 0.69, 0.8434, 0.9668], ["O", 0.9786, 0.6961, 0.6819], ["O", 0.8469, 0.6662, 0.9662], ["O", 0.5733, 0.9391, 0.8034], ["O", 0.2216, 0.7478, 0.5851], ["O", 0.8977, 0.1687, 0.5294], ["Ba", 0.1718, 0.3887, 0.5411], ["O", 0.4393, 0.9653, 0.7503], ["O", 0.4479, 0.9982, 0.5295], ["Ba", 0.7479, 0.4403, 0.676], ["O", 0.7949, 0.0507, 0.9227], ["O", 0.6617, 0.5094, 0.7139], ["O", 0.4985, 0.8757, 0.6554], ["O", 0.476, 0.5894, 0.7724], ["Ba", 0.6743, 0.0172, 0.8858], ["Ba", 0.6104, 0.8542, 0.7586], ["O", 0.3037, 0.3598, 0.6375], ["O", 0.8884, 0.7235, 0.5297], ["Mg", 0.6989, 0.0112, 0.9534], ["O", 0.3103, 0.6565, 0.53], ["O", 0.3279, 0.3326, 0.9803], ["O", 0.6995, 0.6649, 0.6469], ["O", 0.9652, 0.0163, 0.6927], ["O", 0.6702, 0.8185, 0.5318], ["O", 0.5969, 0.3681, 0.8164], ["Mg", 0.3705, 0.0829, 0.7355], ["Ba", 0.1914, 0.722, 0.6563], ["O", 0.4411, 0.2714, 0.7501], ["Ba", 0.9104, 0.8878, 0.9478], ["Ba", 0.2577, 0.5397, 0.604], ["Ba", 0.8077, 0.2985, 0.5572], ["O", 0.6171, 0.3997, 0.8794], ["O", 0.2636, 0.0349, 0.8114], ["Ba", 0.8619, 0.4615, 0.8786], ["Ba", 0.979, 0.3131, 0.9361], ["Ba", 0.8934, 0.7954, 0.7203], ["Ba", 0.1637, 0.8368, 0.7733], ["O", 0.4255, 0.4197, 0.529], ["O", 0.5921, 0.2643, 0.6411], ["O", 0.4815, 0.0489, 0.9051]]}, "structure_after_r2scan": {"lattice_angstrom": [[9.567, 5.524, 0.0], [-9.567, 5.524, 0.0], [0.0, 0.0, 56.564]], "sites_fractional": [["Ga", 0.9966, 0.4987, 0.4981], ["Ga", 0.1681, 0.835, 0.488], ["Ga", 0.0214, 0.0061, 0.4949], ["Ga", 0.1657, 0.3384, 0.4868], ["Ga", 0.337, 0.6726, 0.4981], ["Ga", 0.3142, 0.1543, 0.4959], ["Ga", 0.4893, 0.4833, 0.499], ["Ga", 0.6683, 0.8286, 0.4993], ["Ga", 0.4982, 0.0015, 0.4982], ["Ga", 0.6666, 0.3318, 0.4986], ["Ga", 0.8378, 0.6701, 0.4991], ["Ga", 0.8421, 0.1633, 0.499], ["N", 0.1665, 0.6653, 0.4847], ["N", 0.3349, 0.0019, 0.4832], ["N", 0.168, 0.1747, 0.4812], ["N", 0.3361, 0.5054, 0.4847], ["N", 0.5045, 0.8368, 0.486], ["N", 0.4922, 0.32, 0.4858], ["N", 0.6616, 0.6566, 0.4871], ["N", 0.8419, 0.9952, 0.4864], ["N", 0.6723, 0.165, 0.4868], ["N", 0.8323, 0.501, 0.4859], ["N", 0.9997, 0.8327, 0.4832], ["N", 0.9967, 0.3352, 0.484], ["Ga", 0.1665, 0.6634, 0.45], ["Ga", 0.3367, 0.0026, 0.4491], ["Ga", 0.167, 0.1656, 0.4478], ["Ga", 0.3382, 0.5045, 0.4498], ["Ga", 0.5017, 0.8348, 0.4515], ["Ga", 0.4998, 0.332, 0.4513], ["Ga", 0.6661, 0.6654, 0.452], ["Ga", 0.8334, 0.999, 0.4515], ["Ga", 0.6675, 0.1668, 0.4518], ["Ga", 0.8324, 0.5004, 0.4515], ["Ga", 0.9968, 0.8322, 0.4491], ["Ga", 0.9953, 0.333, 0.4496], ["N", 0.0, 0.5, 0.4388], ["N", 0.1667, 0.8333, 0.4388], ["N", 0.0, 0.0, 0.4388], ["N", 0.1667, 0.3333, 0.4388], ["N", 0.3333, 0.6667, 0.4388], ["N", 0.3333, 0.1667, 0.4388], ["N", 0.5, 0.5, 0.4388], ["N", 0.6667, 0.8333, 0.4388], ["N", 0.5, 0.0, 0.4388], ["N", 0.6667, 0.3333, 0.4388], ["N", 0.8333, 0.6667, 0.4388], ["N", 0.8333, 0.1667, 0.4388], ["Ga", 0.0, 0.5, 0.4042], ["Ga", 0.1667, 0.8333, 0.4042], ["Ga", 0.0, 0.0, 0.4042], ["Ga", 0.1667, 0.3333, 0.4042], ["Ga", 0.3333, 0.6667, 0.4042], ["Ga", 0.3333, 0.1667, 0.4042], ["Ga", 0.5, 0.5, 0.4042], ["Ga", 0.6667, 0.8333, 0.4042], ["Ga", 0.5, 0.0, 0.4042], ["Ga", 0.6667, 0.3333, 0.4042], ["Ga", 0.8333, 0.6667, 0.4042], ["Ga", 0.8333, 0.1667, 0.4042], ["N", 0.1667, 0.6667, 0.3929], ["N", 0.3333, 1.0, 0.3929], ["N", 0.1667, 0.1667, 0.3929], ["N", 0.3333, 0.5, 0.3929], ["N", 0.5, 0.8333, 0.3929], ["N", 0.5, 0.3333, 0.3929], ["N", 0.6667, 0.6667, 0.3929], ["N", 0.8333, 1.0, 0.3929], ["N", 0.6667, 0.1667, 0.3929], ["N", 0.8333, 0.5, 0.3929], ["N", 0.0, 0.8333, 0.3929], ["N", 1.0, 0.3333, 0.3929], ["Ga", 0.1667, 0.6667, 0.3583], ["Ga", 0.3333, 1.0, 0.3583], ["Ga", 0.1667, 0.1667, 0.3583], ["Ga", 0.3333, 0.5, 0.3583], ["Ga", 0.5, 0.8333, 0.3583], ["Ga", 0.5, 0.3333, 0.3583], ["Ga", 0.6667, 0.6667, 0.3583], ["Ga", 0.8333, 1.0, 0.3583], ["Ga", 0.6667, 0.1667, 0.3583], ["Ga", 0.8333, 0.5, 0.3583], ["Ga", 0.0, 0.8333, 0.3583], ["Ga", 1.0, 0.3333, 0.3583], ["N", 0.0, 0.5, 0.347], ["N", 0.1667, 0.8333, 0.347], ["N", 0.0, 0.0, 0.347], ["N", 0.1667, 0.3333, 0.347], ["N", 0.3333, 0.6667, 0.347], ["N", 0.3333, 0.1667, 0.347], ["N", 0.5, 0.5, 0.347], ["N", 0.6667, 0.8333, 0.347], ["N", 0.5, 0.0, 0.347], ["N", 0.6667, 0.3333, 0.347], ["N", 0.8333, 0.6667, 0.347], ["N", 0.8333, 0.1667, 0.347], ["Ga", 0.0, 0.5, 0.3124], ["Ga", 0.1667, 0.8333, 0.3124], ["Ga", 0.0, 0.0, 0.3124], ["Ga", 0.1667, 0.3333, 0.3124], ["Ga", 0.3333, 0.6667, 0.3124], ["Ga", 0.3333, 0.1667, 0.3124], ["Ga", 0.5, 0.5, 0.3124], ["Ga", 0.6667, 0.8333, 0.3124], ["Ga", 0.5, 0.0, 0.3124], ["Ga", 0.6667, 0.3333, 0.3124], ["Ga", 0.8333, 0.6667, 0.3124], ["Ga", 0.8333, 0.1667, 0.3124], ["N", 0.1667, 0.6667, 0.3011], ["N", 0.3333, 1.0, 0.3011], ["N", 0.1667, 0.1667, 0.3011], ["N", 0.3333, 0.5, 0.3011], ["N", 0.5, 0.8333, 0.3011], ["N", 0.5, 0.3333, 0.3011], ["N", 0.6667, 0.6667, 0.3011], ["N", 0.8333, 1.0, 0.3011], ["N", 0.6667, 0.1667, 0.3011], ["N", 0.8333, 0.5, 0.3011], ["N", 0.0, 0.8333, 0.3011], ["N", 1.0, 0.3333, 0.3011], ["H", 0.3333, 1.0, 0.283], ["H", 0.1667, 0.1667, 0.283], ["H", 0.3333, 0.5, 0.283], ["H", 0.5, 0.8333, 0.283], ["H", 0.6667, 0.6667, 0.283], ["H", 0.6667, 0.1667, 0.283], ["H", 0.8333, 0.5, 0.283], ["H", 0.0, 0.8333, 0.283], ["H", 1.0, 0.3333, 0.283], ["Ga", 0.0046, 0.5006, 0.9976], ["Ga", 0.1653, 0.851, 0.996], ["Ga", 0.9945, 0.9956, 0.0075], ["Ga", 0.182, 0.3334, 0.0007], ["Ga", 0.3338, 0.6749, 0.0064], ["Ga", 0.3347, 0.1815, 0.9998], ["Ga", 0.4857, 0.4823, 0.0003], ["Ga", 0.6649, 0.827, 0.9983], ["Ga", 0.5059, 0.0066, 0.9972], ["Ga", 0.669, 0.3324, 0.9986], ["Ga", 0.8283, 0.6575, 0.9977], ["Ga", 0.8408, 0.1685, 0.9995], ["N", 0.1667, 0.6782, 0.0095], ["N", 0.3381, 0.0101, 0.0093], ["N", 0.1621, 0.1607, 0.013], ["N", 0.3346, 0.5084, 0.0125], ["N", 0.5041, 0.8386, 0.0111], ["N", 0.5052, 0.332, 0.0127], ["N", 0.6585, 0.6559, 0.0096], ["N", 0.8277, 0.9949, 0.0124], ["N", 0.6725, 0.1675, 0.0107], ["N", 0.8381, 0.4986, 0.0109], ["N", 0.994, 0.8276, 0.0113], ["N", 0.0123, 0.3365, 0.0104], ["Ga", 0.1635, 0.6678, 0.0454], ["Ga", 0.3347, 0.0016, 0.0444], ["Ga", 0.1679, 0.1672, 0.0473], ["Ga", 0.3341, 0.5002, 0.047], ["Ga", 0.5031, 0.8368, 0.046], ["Ga", 0.5018, 0.3331, 0.0463], ["Ga", 0.666, 0.665, 0.0447], ["Ga", 0.8304, 0.9998, 0.0466], ["Ga", 0.667, 0.1673, 0.045], ["Ga", 0.8332, 0.4992, 0.0449], ["Ga", 0.9991, 0.8295, 0.046], ["Ga", 0.0013, 0.3341, 0.0451], ["N", 0.0, 0.5, 0.0572], ["N", 0.1667, 0.8333, 0.0572], ["N", 0.0, 0.0, 0.0572], ["N", 0.1667, 0.3333, 0.0572], ["N", 0.3333, 0.6667, 0.0572], ["N", 0.3333, 0.1667, 0.0572], ["N", 0.5, 0.5, 0.0572], ["N", 0.6667, 0.8333, 0.0572], ["N", 0.5, 0.0, 0.0572], ["N", 0.6667, 0.3333, 0.0572], ["N", 0.8333, 0.6667, 0.0572], ["N", 0.8333, 0.1667, 0.0572], ["Ga", 0.0, 0.5, 0.0918], ["Ga", 0.1667, 0.8333, 0.0918], ["Ga", 0.0, 0.0, 0.0918], ["Ga", 0.1667, 0.3333, 0.0918], ["Ga", 0.3333, 0.6667, 0.0918], ["Ga", 0.3333, 0.1667, 0.0918], ["Ga", 0.5, 0.5, 0.0918], ["Ga", 0.6667, 0.8333, 0.0918], ["Ga", 0.5, 0.0, 0.0918], ["Ga", 0.6667, 0.3333, 0.0918], ["Ga", 0.8333, 0.6667, 0.0918], ["Ga", 0.8333, 0.1667, 0.0918], ["N", 0.1667, 0.6667, 0.1031], ["N", 0.3333, 1.0, 0.1031], ["N", 0.1667, 0.1667, 0.1031], ["N", 0.3333, 0.5, 0.1031], ["N", 0.5, 0.8333, 0.1031], ["N", 0.5, 0.3333, 0.1031], ["N", 0.6667, 0.6667, 0.1031], ["N", 0.8333, 1.0, 0.1031], ["N", 0.6667, 0.1667, 0.1031], ["N", 0.8333, 0.5, 0.1031], ["N", 0.0, 0.8333, 0.1031], ["N", 1.0, 0.3333, 0.1031], ["Ga", 0.1667, 0.6667, 0.1377], ["Ga", 0.3333, 1.0, 0.1377], ["Ga", 0.1667, 0.1667, 0.1377], ["Ga", 0.3333, 0.5, 0.1377], ["Ga", 0.5, 0.8333, 0.1377], ["Ga", 0.5, 0.3333, 0.1377], ["Ga", 0.6667, 0.6667, 0.1377], ["Ga", 0.8333, 1.0, 0.1377], ["Ga", 0.6667, 0.1667, 0.1377], ["Ga", 0.8333, 0.5, 0.1377], ["Ga", 0.0, 0.8333, 0.1377], ["Ga", 1.0, 0.3333, 0.1377], ["N", 0.0, 0.5, 0.1491], ["N", 0.1667, 0.8333, 0.1491], ["N", 0.0, 0.0, 0.1491], ["N", 0.1667, 0.3333, 0.1491], ["N", 0.3333, 0.6667, 0.1491], ["N", 0.3333, 0.1667, 0.1491], ["N", 0.5, 0.5, 0.1491], ["N", 0.6667, 0.8333, 0.1491], ["N", 0.5, 0.0, 0.1491], ["N", 0.6667, 0.3333, 0.1491], ["N", 0.8333, 0.6667, 0.1491], ["N", 0.8333, 0.1667, 0.1491], ["Ga", 0.0, 0.5, 0.1837], ["Ga", 0.1667, 0.8333, 0.1837], ["Ga", 0.0, 0.0, 0.1837], ["Ga", 0.1667, 0.3333, 0.1837], ["Ga", 0.3333, 0.6667, 0.1837], ["Ga", 0.3333, 0.1667, 0.1837], ["Ga", 0.5, 0.5, 0.1837], ["Ga", 0.6667, 0.8333, 0.1837], ["Ga", 0.5, 0.0, 0.1837], ["Ga", 0.6667, 0.3333, 0.1837], ["Ga", 0.8333, 0.6667, 0.1837], ["Ga", 0.8333, 0.1667, 0.1837], ["N", 0.1667, 0.6667, 0.195], ["N", 0.3333, 1.0, 0.195], ["N", 0.1667, 0.1667, 0.195], ["N", 0.3333, 0.5, 0.195], ["N", 0.5, 0.8333, 0.195], ["N", 0.5, 0.3333, 0.195], ["N", 0.6667, 0.6667, 0.195], ["N", 0.8333, 1.0, 0.195], ["N", 0.6667, 0.1667, 0.195], ["N", 0.8333, 0.5, 0.195], ["N", 0.0, 0.8333, 0.195], ["N", 1.0, 0.3333, 0.195], ["H", 0.3333, 1.0, 0.213], ["H", 0.1667, 0.1667, 0.213], ["H", 0.3333, 0.5, 0.213], ["H", 0.5, 0.8333, 0.213], ["H", 0.6667, 0.6667, 0.213], ["H", 0.6667, 0.1667, 0.213], ["H", 0.8333, 0.5, 0.213], ["H", 0.0, 0.8333, 0.213], ["H", 1.0, 0.3333, 0.213], ["Ba", 0.525, 0.4795, 0.6186], ["Ba", 0.0525, 0.1563, 0.6122], ["Ba", 0.6227, 0.4965, 0.7626], ["O", 0.5159, 0.9888, 0.9654], ["Ba", 0.3784, 0.904, 0.7028], ["O", 0.0703, 0.3366, 0.5813], ["O", 0.7505, 0.3258, 0.7772], ["O", 0.2822, 0.3682, 0.7017], ["O", 0.8508, 0.1124, 0.6383], ["Ba", 0.0717, 0.3559, 0.6712], ["O", 0.5607, 0.8402, 0.7097], ["Mg", 0.8351, 0.4898, 0.9539], ["O", 0.1112, 0.9575, 0.7369], ["O", 0.9001, 0.6285, 0.7557], ["Ba", 0.4821, 0.124, 0.7885], ["Ba", 0.5445, 0.2577, 0.9245], ["Mg", 0.4262, 0.3392, 0.7179], ["Ba", 0.6533, 0.5878, 0.5551], ["O", 0.4907, 0.6477, 0.5881], ["O", 0.8859, 0.901, 0.5916], ["O", 0.7414, 0.4841, 0.5899], ["Ba", 0.766, 0.2998, 0.6207], ["O", 0.0217, 0.4103, 0.7454], ["Ba", 0.2826, 0.5315, 0.7343], ["Ba", 0.0688, 0.157, 0.7309], ["O", 0.8631, 0.1474, 0.9687], ["O", 0.7821, 0.9213, 0.8511], ["O", 0.4034, 0.161, 0.7052], ["O", 0.063, 0.5927, 0.7961], ["Ba", 0.6625, 0.8721, 0.6141], ["O", 0.8246, 0.3147, 0.6938], ["Ba", 0.9748, 0.5692, 0.7154], ["Ba", 0.4605, 0.652, 0.6768], ["Mg", 0.9469, 0.4865, 0.7695], ["O", 0.1499, 0.9581, 0.6394], ["Ba", 0.9855, 0.8867, 0.844], ["Ba", 0.721, 0.0583, 0.678], ["O", 0.821, 0.4071, 0.9225], ["O", 0.3488, 0.4968, 0.8316], ["O", 0.8236, 0.012, 0.7511], ["O", 0.0072, 0.4939, 0.9658], ["Ba", 0.3157, 0.8599, 0.9381], ["Ba", 0.5015, 0.8481, 0.5587], ["O", 0.2094, 0.6326, 0.6957], ["Ba", 0.2987, 0.1891, 0.6655], ["O", 0.6569, 0.3431, 0.9672], ["Ba", 0.9172, 0.9695, 0.5487], ["Ba", 0.454, 0.1877, 0.5521], ["Ba", 0.9583, 0.7173, 0.6041], ["O", 0.6012, 0.0803, 0.5888], ["O", 0.6623, 0.3386, 0.5306], ["Ba", 0.1423, 0.7558, 0.5434], ["Ba", 0.8194, 0.4441, 0.8188], ["O", 0.1667, 0.051, 0.5202], ["Ba", 0.9079, 0.8805, 0.659], ["Ba", 0.5733, 0.5575, 0.8505], ["O", 0.1603, 0.909, 0.9661], ["Ba", 0.3242, 0.6653, 0.8068], ["O", 0.012, 0.5091, 0.6348], ["Ba", 0.3966, 0.9988, 0.621], ["Ba", 0.3087, 0.3126, 0.8033], ["O", 0.0135, 0.4989, 0.5298], ["Ba", 0.4588, 0.1671, 0.8521], ["Ba", 0.7629, 0.065, 0.8193], ["O", 0.7193, 0.2099, 0.8522], ["O", 0.8496, 0.6351, 0.8489], ["Ba", 0.7756, 0.2073, 0.7388], ["O", 0.6837, 0.8372, 0.9667], ["O", 0.9171, 0.6944, 0.6828], ["O", 0.841, 0.6597, 0.9658], ["O", 0.5319, 0.9397, 0.8032], ["O", 0.1922, 0.7659, 0.586], ["O", 0.9007, 0.176, 0.5293], ["Ba", 0.1924, 0.4095, 0.5428], ["O", 0.3882, 0.9664, 0.7511], ["O", 0.4459, 0.9999, 0.5288], ["Ba", 0.6903, 0.4372, 0.679], ["O", 0.7932, 0.0373, 0.9227], ["O", 0.6109, 0.5094, 0.7173], ["O", 0.4353, 0.8639, 0.6541], ["O", 0.444, 0.6045, 0.7714], ["Ba", 0.6712, 0.0069, 0.8838], ["Ba", 0.5644, 0.8596, 0.758], ["O", 0.2539, 0.3686, 0.6382], ["O", 0.8864, 0.7227, 0.5298], ["Mg", 0.6915, 0.0037, 0.9528], ["O", 0.3187, 0.6676, 0.5298], ["O", 0.3281, 0.3329, 0.9798], ["O", 0.6505, 0.689, 0.6454], ["O", 0.9322, 0.0426, 0.6928], ["O", 0.6735, 0.8275, 0.5313], ["O", 0.5456, 0.3582, 0.82], ["Mg", 0.3171, 0.0826, 0.7369], ["Ba", 0.135, 0.7225, 0.6586], ["O", 0.3763, 0.2675, 0.7519], ["Ba", 0.9008, 0.8809, 0.9461], ["Ba", 0.2194, 0.5514, 0.6065], ["Ba", 0.8343, 0.3147, 0.5592], ["O", 0.5656, 0.366, 0.8821], ["O", 0.2286, 0.0565, 0.8192], ["Ba", 0.8137, 0.4417, 0.8785], ["Ba", 0.9666, 0.3023, 0.9346], ["Ba", 0.8355, 0.8091, 0.7221], ["Ba", 0.1112, 0.8336, 0.7747], ["O", 0.4328, 0.4229, 0.5294], ["O", 0.5367, 0.2693, 0.642], ["O", 0.4519, 0.015, 0.907]]}, "definitions": "The barrier for holes is the channel's valence edge less the insulator's, and that for electrons is the insulator's conduction edge less the channel's. By our own rule, the glass's valence edge passes over one filled level for every 20 anions, which in oxides usually puts it 0.2 to 0.7 eV under the highest, and with nitrogen can put it further. Its conduction edge passes over up to as many empty levels that are spread over fewer than ten atoms.", "notes_on_the_results": {"known_limit": "Against 12 measured cases on GaN and SiC, ten of this method's conduction edges were within about 0.8 eV, as often high as low. MgO's was about 3 eV too low, and that of an oxide of Al and Ti 1.5 eV too high. So a change in the barrier for electrons between insulators was no better than predicting none. "}, "run_times": ["r²SCAN and HSE06 on the channel's crystal (4 atoms): 11 s on 16 vCPUs (Intel Xeon).", "melt, quench and vibrations of the glass with PET-MAD, 6 runs (92 atoms): 1,745 to 1,849 s each on 4 vCPUs (AMD EPYC).", "r²SCAN relaxation of the glass in the DFT code, 6 runs (92 atoms): 129 to 1,121 s each on 16 vCPUs (AMD EPYC, Intel Xeon).", "levels of the glass in the DFT code, once with HSE06 and twice with dielectric-dependent PBE0, 6 runs (92 atoms): 291 to 591 s each on 16 vCPUs (AMD EPYC, Intel Xeon).", "melt and quench of the insulator on the channel with PET-MAD, 10 runs (275 atoms): 968 to 1,641 s each on 16 vCPUs (AMD EPYC).", "r²SCAN relaxation of the stack in the DFT code, 10 runs (365 atoms): 749 to 1,557 s each on 16 vCPUs (AMD EPYC, Intel Xeon)."]}